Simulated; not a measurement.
{"material": "amorphous Ga₂₈Sb₁₂Se₆₀", "nominal_atomic_percent": {"Ga": 28.0, "Sb": 12.0, "Se": 60.0}, "how_its_cells_were_made": "A learned potential (a NEP) cooled 6 melts of about 100 atoms (starting temperature 1200 K) at 0.7 K/ps, under 0.3 GPa, and another, PET-MAD, annealed them. VASP, in r²SCAN+rVV10 without spin, then relaxed each glass's atoms and volume at 0 K. The melts were cooled under a load, which was chosen to bring six trial glasses near their measured densities. So fast a quench leaves more disorder than a real glass has, and the composition may really crystallise or unmix.", "cells": 6, "density": {"method": "The volume that VASP's r²SCAN+rVV10 gave after the learned potential's quench.", "known_error": "It was about 4% under the measured density in 32 chalcogenide glasses and films.", "g_per_cm3": 4.87}, "thermal_conductivity": {"method": "Calculated by the harmonic theory of Allen and Feldman, in r²SCAN+rVV10 without spin, by our plane-wave PAW DFT code. That relaxed each cell's atoms again at its volume, to 0.003 eV/Å, and found its force constants by perturbation theory, at 420 eV and Γ. They were interpolated to 4×4×4 wavevectors, with the long-ranged forces of the Born charges. Those forces are left out in cells 1 and 2, where the filled and empty levels at that k-point, which may be a defect's, lie within 0.5 eV, and the levels there are smeared by 0.05 eV. A mode's diffusivity sums its couplings to the others by the heat flux, and we gave that sum's delta function a Gaussian's standard deviation of 0.42 to 0.43 meV, which is four spacings of the lower half of the modes. The modes have Bose–Einstein statistics, and the structure is frozen at every temperature. Anharmonicity, the long free paths of sound waves, any electrons' heat and a film's interfaces are left out.", "known_error": "It usually reads low, and it failed its check on changes. For about 35 chalcogenide glasses and films at room temperature, it gave a median of about 0.75 of the measured value, and 0.6 to 1.15 for eight in ten. Most bulk selenides read about 0.7, as did Ge₂Sb₂Te₅, the best-measured film, while one laboratory's films and two Te-rich glasses mostly read high. It followed the changes among bulk Ge–Ga–Se glasses, but among like tellurides it did worse than assuming none. Other temperatures are unchecked, and many such glasses soften or crystallise below 600 K.", "numerical_tests": "In tests on about ten chalcogenide cells, another k-point moved the value at 300 K by up to 4%, and the recommended 500 eV by about 1% at most. Leaving out the Born charges' forces lowered it by 2 to 6%. VASP's force constants, with our own sum, gave 7% more in one cell. Twice the atoms moved GeSe₂'s by −1 ± 3%.", "at_300_k_w_per_m_k": 0.191, "its_standard_error_over_the_cells": 0.003, "by_cell_at_300_k_w_per_m_k": {"1": 0.185, "2": 0.192, "3": 0.188, "4": 0.2, "5": 0.182, "6": 0.201}, "thermal_diffusivity_at_300_k_mm2_per_s": 0.135, "by_temperature_w_per_m_k": {"100 K": 0.166, "150 K": 0.18, "200 K": 0.186, "250 K": 0.189, "300 K": 0.191, "400 K": 0.193, "500 K": 0.194, "600 K": 0.194}}, "minimum_thermal_conductivity": {"method": "Cahill and Pohl's formula, for comparison, with the speeds of sound from Voigt's averages of VASP's r²SCAN+rVV10 elastic constants. For those a learned potential proposed how the ions follow a strain.", "known_error": "It reads high. For about 35 chalcogenides, the value at 300 K was a median 1.3 times the measured one, and 1.1 to 2.1 for eight in ten. Such cells' Young's moduli average about 14% under the measured ones, so the speeds are probably a little low.", "longitudinal_and_transverse_speeds_km_per_s": [2.77, 1.55], "at_300_k_w_per_m_k": 0.35, "at_high_temperature_w_per_m_k": 0.36}, "thermodynamics": {"method": "Our harmonic sums over the same r²SCAN+rVV10 modes of our DFT code, at constant volume.", "known_error": "They weren't checked against measurements. They leave out anharmonicity, expansion, the glass transition and the configurational entropy.", "heat_capacity_j_per_g_k": {"100 K": 0.213, "150 K": 0.255, "200 K": 0.274, "250 K": 0.285, "300 K": 0.291, "400 K": 0.297, "500 K": 0.3, "600 K": 0.302}, "vibrational_entropy_at_300_k_j_per_k_and_mole_of_atoms": 39.7, "zero_point_energy_mev_per_atom": 26.7}, "vibrations": {"method": "Our sums over the same harmonic r²SCAN+rVV10 modes and Allen–Feldman diffusivities of our DFT code, with the cells pooled. A participation ratio is 1 where all atoms share a mode's energy equally.", "known_error": "They weren't checked against measurements. In four cells of various glasses, VASP's wavenumbers agreed within about 5 cm⁻¹ (root mean square). So small a cell describes the lowest band poorly, and overstates a localised mode's participation ratio.", "columns": ["per cent of the modes", "their mean diffusivity in mm²/s", "per cent of the conductivity at 300 K", "their mean participation ratio at Γ", "per cent of the infrared intensity at Γ, by the Born charges of cells 3, 4, 5 and 6"], "by_wavenumber_per_cm": {"0 to 20": [1.1, 0.781, 6.6, 0.21, 0.1], "20 to 40": [6.2, 0.354, 17.1, 0.41, 0.9], "40 to 60": [9.8, 0.247, 18.8, 0.46, 2.3], "60 to 80": [12.0, 0.193, 17.9, 0.49, 3.5], "80 to 100": [10.6, 0.16, 13.0, 0.47, 4.8], "100 to 120": [7.7, 0.12, 7.1, 0.4, 4.7], "120 to 140": [4.7, 0.074, 2.6, 0.28, 5.1], "140 to 160": [3.8, 0.04, 1.1, 0.15, 5.3], "160 to 180": [6.3, 0.049, 2.3, 0.21, 8.9], "180 to 200": [8.5, 0.062, 3.8, 0.27, 12.3], "200 to 220": [7.5, 0.056, 3.0, 0.26, 14.1], "220 to 240": [6.3, 0.053, 2.4, 0.23, 10.7], "240 to 260": [6.0, 0.05, 2.1, 0.2, 11.2], "260 to 280": [5.3, 0.039, 1.4, 0.14, 9.9], "280 to 300": [3.1, 0.03, 0.6, 0.09, 4.9], "300 to 320": [0.8, 0.008, 0.0, 0.05, 1.2], "320 to 340": [0.1, 0.0, 0.0, 0.02, 0.0]}}, "dielectric_response": {"method": "Perturbation theory in r²SCAN+rVV10 by our DFT code, on one shifted k-point, with the ions' part from the harmonic modes at Γ. One soft mode can dominate that part in a cell, so these are medians over cells 3, 4, 5 and 6.", "known_error": "These weren't checked against measurements, and defect levels in a quenched cell's gap can inflate them. In 99 chalcogenide cells the electronic constant was a median 6% above that of a method in VASP, and the static one 9%. In cell 3, the program warned that the k-points may be too few for this response.", "electronic_dielectric_constant": 7.81, "static_dielectric_constant": 15.9, "mean_born_charges_e": {"Ga": 2.5, "Sb": 3.07, "Se": -1.79}}, "run_times": ["r²SCAN+rVV10 relaxation, perturbation theory and Allen–Feldman sums in our DFT code, 2 runs (100 atoms): 3,131 to 3,732 s each on 16 vCPUs (AMD EPYC).", "r²SCAN+rVV10 relaxation, perturbation theory with a field and Allen–Feldman sums in our DFT code, 4 runs (100 atoms): 3,112 to 3,741 s each on 16 vCPUs (AMD EPYC)."]}